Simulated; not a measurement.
{"formula": "Cr3Ga4", "space_group": "C2/m", "property": "magnetic ground state among collinear orders", "method": {"name": "r²SCAN", "program": "dft", "known_error": "On metals of V to Ni other than oxides and halides in our tests, it told rightly whether a magnet has a net moment or is an antiferromagnet in 82 of 96, made strong magnets' net moments 14% too large on average, and gave moments to 13 of 22 that have no magnetic order. Its competing phases and elements may have used one too. Put on one zero, their energies agreed within 0.13 meV per atom in nine of ten, but about one magnetic run in fifty ended in another state."}, "notes": ["The moments are spins alone, and a site's is that within a sphere whose radius is about 0.4 of its atom's shortest bond.", "A label such as Cr1 counts that element's sites, in the structure's order.", "r²SCAN puts the magnetic metals Cr, Fe and Co too low in energy beside many of their compounds, so one that has been made can seem unstable, most of all where that element is among its competing phases.", "r²SCAN can give a metal moments that are too large, or that the real one lacks, and can choose the wrong order.", "r²SCAN's large moments on Cr made several metals' volumes over 5% too large in our tests."], "caution": "Some of these results are doubtful; see the notes after them.", "values": {"magnetic_order": "antiferromagnetic", "kind_of_order_is_decided_in_this_method": true, "net_moment_μB_per_formula_unit": 0.0, "site_moments_μB": {"Cr1": [2.88, -2.88], "Cr2": [2.92, -2.92], "Cr3": [3.07, -3.07], "Cr4": [3.07, -3.07], "Ga1": [0.07, -0.07]}, "list_of_orders": [{"order": "the ground state's order (spins opposed in all of the Cr2–Cr4 pairs at 2.66 Å, all of the Cr1–Cr4 pairs at 2.72 Å, all of the Cr2–Cr3 pairs at 2.78 Å, all of the Cr3–Cr4 pairs at 2.82 Å and all of the Cr3–Cr3 pairs at 3.11 Å)", "energy_meV_per_magnetic_atom": -480}, {"order": "spins opposed in all of the Cr2–Cr4 pairs at 2.66 Å, all of the Cr1–Cr4 pairs at 2.72 Å, all of the Cr2–Cr3 pairs at 2.78 Å, all of the Cr3–Cr4 pairs at 2.82 Å and none of the Cr3–Cr3 pairs at 3.11 Å", "energy_meV_per_magnetic_atom": -430}, {"order": "spins opposed in all of the Cr2–Cr4 pairs at 2.66 Å, half of the Cr1–Cr4 pairs at 2.72 Å, all of the Cr2–Cr3 pairs at 2.78 Å, all of the Cr3–Cr4 pairs at 2.82 Å and all of the Cr3–Cr3 pairs at 3.11 Å", "energy_meV_per_magnetic_atom": -363}, {"order": "parallel spins", "energy_meV_per_magnetic_atom": 0}]}, "structure": {"cell": {"a": 10.493, "b": 7.911, "c": 8.192, "beta": 106.8}, "sites": [["Cr", "2a", 0, 0, 0], ["Cr", "4i", 0.2344, 0, 0.6443], ["Cr", "4i", 0.5073, 0, 0.6925], ["Cr", "8j", 0.1373, 0.2014, 0.8401], ["Ga", "4i", 0.0494, 0, 0.3497], ["Ga", "4i", 0.2572, 0, 0.1025], ["Ga", "8j", 0.1077, 0.2853, 0.1488], ["Ga", "8j", 0.1408, 0.2989, 0.5335]], "relaxed_in": "r²SCAN", "starting_structure": "a measured one from the Crystallography Open Database"}, "ground_state": {"method": "r²SCAN", "program": "dft", "energy_above_hull_meV_per_atom": 49}, "notes_on_the_results": {"notes": ["By their coarse meshes of k-points, the list's energies can be several meV off.", "Its volume ends 7% larger than in the measured structure from which it began, which is beyond the usual error.", "Spins are opposed in all of the Cr2–Cr4 pairs at 2.66 Å and in all of the Cr1–Cr4 pairs at 2.72 Å.", "This is the lowest state found from 77 collinear starts. The list's distances and energies, per Cr, are from rougher runs with fewer k-points, on one structure close to the final one. With the two compared states relaxed and with the full k-points, this state lies 132 meV per Cr below the state that parallel spins led to. Some spins of a parallel start turned over by themselves, so there is no relaxed parallel state to compare with. The list leaves out further states, from −318 up."]}}